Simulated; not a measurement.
{"formula": "AgB2PO6", "space_group": "C2/c", "property": "electric field gradients and quadrupole couplings", "method": {"name": "r²SCAN+rVV10", "program": "dft", "known_error": "In our tests on 74 crystals, 83 quadrupole couplings of various elements lay typically 10% from the measured ones, and within 25% four times in five, though small ones can be far off."}, "notes": ["The gradients are for atoms at rest. Vzz is the tensor's principal value of largest size. A coupling is the size of eQVzz/h, for the isotope's tabulated quadrupole moment Q (Stone, IAEA, INDC(NDS)-0833, 2021). A site's number counts its element's sites in the structure's order.", "The remaining notes are on the crystal's structure and ground state.", "r²SCAN+rVV10 puts Cu's and Ag's filled d levels too high, so such a compound's gap is typically 0.8 to 1.5 eV too narrow, and can close."], "caution": "Some of these results are doubtful; see the notes after them.", "values": {"sites": {"Ag": {"Vzz_1e21_V_per_m2": -9.65, "asymmetry": 0.82}, "B": {"Vzz_1e21_V_per_m2": 2.59, "asymmetry": 0.08, "Vzz_axis": "at 87° to its shortest bond (to O)", "isotope": "11B", "quadrupole_coupling_size_MHz": 2.54, "highest_NQR_line_MHz": 1.27}, "P": {"Vzz_1e21_V_per_m2": -6.09, "asymmetry": 0.88}, "O1": {"Vzz_1e21_V_per_m2": 11.4, "asymmetry": 0.06, "isotope": "17O", "quadrupole_coupling_size_MHz": 7.03, "highest_NQR_line_MHz": 2.11}, "O2": {"Vzz_1e21_V_per_m2": 7.38, "asymmetry": 0.66, "isotope": "17O", "quadrupole_coupling_size_MHz": 4.57, "highest_NQR_line_MHz": 1.28}, "O3": {"Vzz_1e21_V_per_m2": 10.1, "asymmetry": 0.45, "isotope": "17O", "quadrupole_coupling_size_MHz": 6.28, "highest_NQR_line_MHz": 1.82}}}, "structure": {"cell": {"a": 9.995, "b": 10.351, "c": 4.627, "beta": 111.7}, "sites": [["Ag", "4e", 0, 0.0742, 0.25], ["B", "8f", 0.191, 0.4533, 0.0667], ["P", "4e", 0, 0.7258, 0.25], ["O", "8f", 0.0792, 0.3698, 0.032], ["O", "8f", 0.1097, 0.199, 0.6701], ["O", "8f", 0.2416, 0.4727, 0.8293]], "relaxed_in": "r²SCAN+rVV10", "starting_structure": "a calculated one from the Alexandria database"}, "ground_state": {"method": "r²SCAN+rVV10", "program": "dft", "energy_above_hull_meV_per_atom": 105, "magnetic_order": "none"}, "notes_on_the_results": {"notes": ["Among the atoms of B, Vzz lies along 2 different directions.", "By Löwdin's projections, B's p orbital along the axis of Vzz holds 0.47 electrons, and the two across it 0.61 each on average. These counts move charge from anions to cations, so they compare only between sites with like neighbours, and to about 0.03 electron. In our tests an imbalance of under 0.2 electron followed the gradient poorly.", "Where the asymmetry is near 1, Vzz's sign and axis say little."]}, "run_times": {"this_property": ["r²SCAN+rVV10 single point with electric field gradients (20 atoms, 192 k-points): 9 s on 16 vCPUs (AMD EPYC).", "r²SCAN+rVV10 single point (20 atoms, 192 k-points): 15 s on 16 vCPUs (AMD EPYC).", "Together these used 6.4 vCPU-minutes."]}}